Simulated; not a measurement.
{"formula": "HfAgGa2", "space_group": "P4/mmm", "property": "Bader charges", "method": {"name": "r²SCAN, with Bader's analysis of the density", "program": "our DFT code", "known_error": "In our tests on over 100 crystals, our DFT code's and VASP's mean charges of an element differed by 0.01 e in the median, and by about 0.3 e at most, in perchlorates, where our DFT code's match a calculation with all the electrons."}, "notes": ["A Bader charge is not an oxidation state: in a salt it's usually smaller, and in an alloy it also counts how the atoms share the space.", "Our own script averages the atoms' charges, and gives any maximum of the density on a bond between two like atoms of a non-metal or metalloid to those atoms.", "Electrons between the atoms, as in an electride, count as an atom's unless the density has a maximum there.", "The values leave out spin–orbit coupling."], "structure": {"cell": {"a": 4.176, "c": 3.935}, "sites": [["Hf", "1a", 0, 0, 0], ["Ag", "1c", 0.5, 0.5, 0], ["Ga", "2e", 0, 0.5, 0.5]], "relaxed_in": "r²SCAN", "starting_structure": "a calculated one from the Materials Project"}, "values": {"mean_charges_e": {"Hf": 1.42, "Ag": -0.62, "Ga": -0.4}, "mean_basin_volumes_Å3": {"Hf": 14.7, "Ag": 19.0, "Ga": 17.4}}, "ground_state": {"method": "r²SCAN", "program": "our DFT code", "energy_above_hull_meV_per_atom": 68, "magnetic_order": "none"}, "run_times": {"this_property": ["Our DFT code, r²SCAN single point with Bader charges (4 atoms, 2,904 k-points): 20 s on 4 vCPUs (AMD EPYC)."]}}